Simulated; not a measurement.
{"formula": "SrMnCl4", "space_group": "I4_1/amd", "property": "Bader charges", "method": {"name": "r²SCAN+U+rVV10 (U = 1.7 eV on Mn), with Bader's analysis of the density", "program": "our DFT code", "known_error": "In our tests on over 100 crystals, our DFT code's and VASP's mean charges of an element differed by 0.01 e in the median, and by about 0.3 e at most, in perchlorates, where our DFT code's match a calculation with all the electrons."}, "notes": ["A Bader charge is not an oxidation state: in a salt it's usually smaller, and in an alloy it also counts how the atoms share the space.", "Our own script averages the atoms' charges, and gives any maximum of the density on a bond between two like atoms of a non-metal or metalloid to those atoms.", "The remaining notes are on the crystal's structure and ground state.", "In our tests on five chlorides and bromides, the gap in r²SCAN with a U was up to 1.5 eV too narrow.", "r²SCAN+U+rVV10 can choose the wrong magnetic order, or give one to a crystal that really has none."], "caution": "The crystal's structure or ground state is in some doubt; see the notes after the results.", "structure": {"origin_choice": 2, "cell": {"a": 9.218, "c": 8.382}, "sites": [["Sr", "4a", 0, 0.75, 0.125], ["Mn", "4b", 0, 0.25, 0.375], ["Cl", "16h", 0, 0.0622, 0.1845]], "relaxed_in": "r²SCAN+U+rVV10 (U = 1.7 eV on Mn)", "starting_structure": "a calculated one from the Alexandria database"}, "values": {"mean_charges_e": {"Sr": 1.66, "Mn": 1.42, "Cl": -0.77}, "mean_basin_volumes_Å3": {"Sr": 18.5, "Mn": 14.4, "Cl": 35.2}}, "ground_state": {"method": "r²SCAN+U+rVV10", "program": "our DFT code", "energy_above_hull_meV_per_atom": 77, "magnetic_order": "antiferromagnetic"}, "notes_on_the_results": {"notes": ["The basins leave out 2% of the cell, where the density is under 0.001 electrons per bohr³.", "The remaining notes are on the crystal's structure and ground state.", "Another structure of this formula, one from Alexandria in space group I4_1/a, lies 54 meV per atom below the crystal."]}, "run_times": {"this_property": ["Our DFT code, r²SCAN+U+rVV10 single point with Bader charges (12 atoms, 5×5×5 k-mesh, spin-polarised): 34 s on 16 vCPUs (Intel Xeon)."]}}